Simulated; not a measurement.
{"formula": "Tl2SrInI6", "space_group": "R3", "property": "refractive index and optical absorption", "method": {"name": "r²SCAN+rVV10 by independent particles, moved to HSE06's gap, without excitons, local fields, phonons or spin–orbit coupling", "program": "dft", "known_error": "We have no test on magnets, and in our tests on 54 other crystals with direct gaps over 1.2 eV, it missed the refractive index measured below the gap by 3% on average."}, "notes": ["In a magnet one shift for all transitions is crude, and those within an ion's own shell, which colour many such crystals, are missing. If p, d or f levels of Tl and I form a band edge, spin–orbit coupling mixes them, which can brighten a weak or forbidden transition, though not one that parity forbids.", "The onsets share the error of HSE06's gap. We have no test on such magnets, and in our tests on 44 magnetic insulators of 3d metals HSE06 missed the measured gap by 0.7 eV on average.", "The remaining notes are on the crystal's structure and ground state.", "r²SCAN+rVV10 can choose the wrong magnetic order, or give one to a crystal that really has none."], "caution": "Some of these results are doubtful; see the notes after them.", "values": {"refractive_index_at_long_wavelengths": 2.37, "electronic_permittivity": 5.62, "refractive_index_at_589_nm": 2.29, "refractive_index_at_589_nm_by_polarisation": {"across c": 2.27, "along c": 2.35}, "birefringence_at_long_wavelengths": 0.072, "birefringence_at_589_nm": 0.102, "abbe_number": null, "onset_of_direct_absorption_at_1_per_μm_eV": 0.75, "onset_above_band_gap_eV": 0.12, "onset_of_direct_absorption_at_10_per_μm_eV": 0.75, "direct_absorption_at_589_nm_per_μm": 6.3, "efficiency_of_an_ideal_solar_cell_0.5_μm_thick_by_direct_absorption_percent": 6.0}, "structure": {"cell": {"a": 8.5, "c": 21.241}, "sites": [["Tl", "3a", 0, 0, 0], ["Tl", "3a", 0, 0, 0.4991], ["Sr", "3a", 0, 0, 0.2069], ["In", "3a", 0, 0, 0.7058], ["I", "9b", 0.0554, 0.3355, 0.7803], ["I", "9b", 0.0635, 0.7071, 0.2826]], "relaxed_in": "r²SCAN+rVV10", "starting_structure": "a calculated one from the Alexandria database"}, "ground_state": {"method": "r²SCAN+rVV10", "program": "dft", "energy_above_hull_meV_per_atom": 100, "magnetic_order": "antiferromagnetic"}, "notes_on_the_results": {"notes": ["Every transition is moved up by 0.32 eV, which makes the least direct gap 0.75 eV, as in HSE06. The band gap in HSE06 is 0.62 eV, and without phonons nothing is absorbed between the two.", "The transition across r²SCAN+rVV10's least direct gap is weak: its Kane energy 2|p|²/m is 0.04 eV, as a mean over polarisations (0.00 across c and 0.12 along c). No transition at that point up to 3.0 eV higher has a mean Kane energy of 1 eV. But absorption is strong just above that gap, so the transition across the least direct gap doesn't describe the edge.", "Up to 8 eV, the mean ε₂, smoothed by 0.1 eV, has 5 peaks, of which the lowest in energy and the most prominent are 0.96 at 2.1 eV, 1.4 at 2.7 eV, 3.5 at 4.1 eV and 8.8 at 5.7 eV.", "Light of 589 nm lies above the direct gap, so the index there is the real part of a complex one, which we haven't tested and which can change fast with the wavelength. The mean index rises by 0.0488 from 656 to 486 nm, for an Abbe number of 26.3, which doesn't count, since the crystal absorbs at or near those wavelengths.", "Sunlight (AM1.5G) offers 61.4 mA/cm² above the band gap of 0.62 eV, of which a film 500 nm thick on a mirror, with no reflection at its front, absorbs 20.0 by direct transitions. With only the radiative loss of a perfect absorber with that gap, a film's efficiency would be 6.0%.", "The order of its spins splits polarisations that the given structure makes alike, so the spread of the onsets is unsure, and the birefringence may owe something to that order.", "Where absorption is strong near so narrow a direct gap, a small error in that gap changes the index greatly, even at long wavelengths. So the index, the permittivity and any birefringence may be far off.", "The remaining notes are on the crystal's structure and ground state.", "The ground state's band edges weren't searched for again with spin–orbit coupling, so its gap with that may be too wide.", "In r²SCAN+rVV10, a gap as narrow as this crystal's is often half the real one, or less."]}, "run_times": {"this_property": ["HSE06 single point with band energies (20 atoms, 4 k-points, bands at 8 k-points, spin-polarised): 93 s on 32 vCPUs (AMD EPYC).", "r²SCAN+rVV10 single point with independent-particle optics (20 atoms, 108 k-points, 306 bands, k·p interpolation between the k-points, spin-polarised): 15 min on 16 vCPUs (Intel Xeon).", "r²SCAN+rVV10 single point with independent-particle optics (20 atoms, 108 k-points, 1 k-point for the optics, 39 empty bands, spin-polarised): 8.5 min on 16 vCPUs (Intel Xeon).", "Together these used 7.1 vCPU-hours."]}}